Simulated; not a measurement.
{"formula": "KAg2F4", "space_group": "C2/c", "property": "band gap", "method": {"name": "HSE06, without phonons or spin–orbit coupling", "program": "dft", "known_error": "We have no test on such magnets, and in our tests on 44 magnetic insulators of 3d metals HSE06 missed the measured gap by 0.7 eV on average."}, "notes": ["Whether the gap is direct is judged in the zone of the magnetic cell, which is twice as large as the crystal's primitive cell and folds its bands.", "The remaining notes are on the crystal's structure and ground state.", "r²SCAN can choose the wrong magnetic order, or give one to a crystal that really has none."], "caution": "The crystal's structure or ground state is in some doubt; see the notes after the results.", "values": {"band_gap_eV": 1.71, "gap_type": "indirect, but nearly direct", "least_direct_gap_eV": 1.72, "sizes_of_the_largest_moments_within_atomic_spheres_μB": {"Ag": 0.57, "F": 0.1}}, "structure": {"cell": {"a": 8.832, "b": 11.459, "c": 6.061, "beta": 132.05}, "sites": [["K", "4e", 0, 0.3794, 0.25], ["Ag", "4a", 0, 0, 0], ["Ag", "4c", 0.25, 0.25, 0], ["F", "8f", 0.1315, 0.1837, 0.5911], ["F", "8f", 0.2038, 0.4203, 0.8367]], "relaxed_in": "r²SCAN", "starting_structure": "a calculated one from the Alexandria database"}, "ground_state": {"method": "r²SCAN", "program": "dft", "energy_above_hull_meV_per_atom": 26, "band_gap_eV": 0.46, "magnetic_order": "antiferromagnetic", "kind_of_order_is_decided_in_this_method": false}, "notes_on_the_results": {"notes": ["The remaining notes are on the crystal's structure and ground state.", "The crystal's relaxation began in space group I4_1/a with 14 atoms in the primitive cell, and didn't keep that symmetry.", "Another structure of this formula, one built by analogy in space group P2_1/m, lies 10 meV per atom below the crystal.", "Against the structure on which the magnetic orders were first compared, the lowest one's relaxation strains the crystal by up to 4.1% and shifts atoms by up to 0.09 Å."]}, "run_times": {"this_property": ["HSE06 single point with band energies (28 atoms, 18 k-points, bands at 6 k-points, spin-polarised): 73 s on 16 vCPUs (AMD EPYC)."]}}